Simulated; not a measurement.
{"formula": "AgMg5O6", "space_group": "C2/m", "property": "electric field gradients and quadrupole couplings", "method": {"name": "r²SCAN", "program": "dft", "known_error": "In our tests on 74 crystals, none a known magnet or with a U, 83 quadrupole couplings lay typically 10% from the measured ones, but small ones can be far off, and in four salts with nearly degenerate d orbitals Fe's Mössbauer splittings were mostly 1.6 to 3 times too large."}, "notes": ["The gradients are for atoms at rest. Vzz is the tensor's principal value of largest size. A coupling is the size of eQVzz/h, for the isotope's tabulated quadrupole moment Q (Stone, IAEA, INDC(NDS)-0833, 2021). A site's number counts its element's sites in the structure's order.", "The gradients are those of the magnetic state, whose order, uneven filling of the orbitals or slight distortion can give a site a gradient or an asymmetry that the structure's symmetry forbids. Where it makes a site's atoms differ, the largest is given. An NQR line leaves out the hyperfine field of that order, which would split it.", "The remaining notes are on the crystal's structure and ground state.", "r²SCAN can choose the wrong magnetic order, or give one to a crystal that really has none."], "caution": "The crystal's structure or ground state is in some doubt; see the notes after the results.", "values": {"sites": {"Ag": {"Vzz_1e21_V_per_m2": -12.6, "asymmetry": 0.19}, "Mg1": {"Vzz_1e21_V_per_m2": -2.13, "asymmetry": 0.33, "Vzz_axis": "towards a neighbouring O", "isotope": "25Mg", "quadrupole_coupling_size_MHz": 10.3, "highest_NQR_line_MHz": 3.02}, "Mg2": {"Vzz_1e21_V_per_m2": 1.41, "asymmetry": 0.25, "Vzz_axis": "towards a neighbouring O", "isotope": "25Mg", "quadrupole_coupling_size_MHz": 6.79, "highest_NQR_line_MHz": 2.01}, "Mg3": {"Vzz_1e21_V_per_m2": 1.69, "asymmetry": 0.05, "Vzz_axis": "towards a neighbouring O", "isotope": "25Mg", "quadrupole_coupling_size_MHz": 8.11, "highest_NQR_line_MHz": 2.43}, "O1": {"Vzz_1e21_V_per_m2": 0.67, "asymmetry": 0.13, "isotope": "17O", "quadrupole_coupling_size_MHz": 0.418, "highest_NQR_line_MHz": 0.125}, "O2": {"Vzz_1e21_V_per_m2": 5.7, "asymmetry": 0.18, "isotope": "17O", "quadrupole_coupling_size_MHz": 3.53, "highest_NQR_line_MHz": 1.05}}}, "structure": {"cell": {"a": 5.367, "b": 8.988, "c": 5.362, "beta": 112.58}, "sites": [["Ag", "2a", 0, 0, 0], ["Mg", "2d", 0, 0.5, 0.5], ["Mg", "4g", 0, 0.3361, 0], ["Mg", "4h", 0, 0.162, 0.5], ["O", "4i", 0.2742, 0, 0.7247], ["O", "8j", 0.2441, 0.3245, 0.7467]], "relaxed_in": "r²SCAN", "starting_structure": "a calculated one from the Alexandria database"}, "ground_state": {"method": "r²SCAN", "program": "dft", "energy_above_hull_meV_per_atom": 86, "magnetic_order": "antiferromagnetic"}, "notes_on_the_results": {"notes": ["The remaining notes are on the crystal's structure and ground state.", "Without a U, the gap in r²SCAN of a compound with moments on an open d shell can be several times too narrow."]}, "run_times": {"this_property": ["r²SCAN single point with electric field gradients (24 atoms, 196 k-points, spin-polarised): 31 s on 16 vCPUs (AMD EPYC)."]}}